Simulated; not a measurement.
{"formula": "Zr2PTe2", "space_group": "R-3m", "property": "plasma frequency and Fermi velocity", "method": {"name": "r²SCAN+rVV10", "program": "The DFT code and BoltzTraP2 26.3.1", "known_error": "In our tests on 28 metals, its plasma frequencies missed the measured ones by 13% in the median and were mostly too high, most of all in the magnets Fe and FeSn, at 1.7 and 2.6 times the measured."}, "notes": ["BoltzTraP2 interpolated the bands from 198 irreducible k-points. The sums over the Fermi surface are at 300 K, without spin–orbit coupling. The plasma frequency is Drude's, unscreened. All electrons are taken to have one mean free path λ, which isn't calculated. Correlations that make electrons heavier are left out."], "structure": {"cell": {"a": 3.835, "c": 29.634}, "sites": [["Zr", "6c", 0, 0, 0.3821], ["P", "3a", 0, 0, 0], ["Te", "6c", 0, 0, 0.2213]], "relaxed_in": "r²SCAN+rVV10", "starting_structure": "a calculated one from the Materials Project"}, "values": {"plasma_frequency_eV": 3.64, "rms_fermi_velocity_1e5_m_per_s": 6.21, "resistivity_times_mean_free_path_1e-16_ohm_m2": 23.5, "lowest_plasma_frequency_eV": 1.93, "highest_plasma_frequency_eV": 4.25, "resistivity_times_mean_free_path_along_best_axis_1e-16_ohm_m2": 17.2, "resistivity_times_mean_free_path_along_worst_axis_1e-16_ohm_m2": 86.2}, "ground_state": {"method": "r²SCAN+rVV10", "program": "dft", "energy_above_hull_meV_per_atom": 0, "magnetic_order": "none"}, "notes_on_the_results": {"notes": ["The plasma frequency is 4.25 eV in the ab plane and 1.93 along c, with a root mean square of 3.64. On their own k-mesh, these sums have 0.33 states per eV and atom at the Fermi level.", "The resistivity times λ is 17.2 × 10⁻¹⁶ Ω m² in the ab plane and 86.2 along c, with a harmonic mean of 23.5."]}, "run_times": {"this_property": ["r²SCAN+rVV10 single point with band energies (5 atoms, 432 k-points, bands at 80 k-points): 12 s on 4 vCPUs (AMD EPYC).", "r²SCAN+rVV10 single point with band energies, 2 runs (5 atoms, 432 k-points): 8 s (bands at 198 k-points) and 10 s (bands at 320 k-points) on 16 vCPUs (AMD EPYC).", "BoltzTraP2, band interpolation and Boltzmann transport, 2 runs (5 atoms, 5 bands): 4 s (80 irreducible k-points) and 4 s (198 irreducible k-points) on 4 vCPUs (AMD EPYC).", "Together these used 6.1 vCPU-minutes."]}}